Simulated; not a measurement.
{"material": "amorphous SiO₂/largely crystalline HfO₂ with an oxide layer of 50% Ca and 50% Po", "family": "dipole layers between amorphous silica and largely crystalline hafnia", "design": {"dopant": "Ca", "codopant": "Po", "share": 50}, "added_cations_1e14_per_cm2": {"Ca": 3.63, "Po": 3.63}, "method": "Learned potentials made this structure. NEP89 quenched the two films, and PET-MAD relaxed them, and then, with every mass set to 25 u, melted the middle of the stack at 5000 K, held it at 3200 K for 4.5 ps, cooled it to 1400 K in 9 ps and then to 100 K, and relaxed it. r²SCAN at 500 eV (PAW, Γ point, dipole correction) then relaxed it for up to 12 steps, towards 0.12 eV/Å. Atoms tagged 0 stayed where the potentials put them, and those tagged 2 moved as one body. The undoped stacks' and crystalline oxides' values were calculated beforehand in the DFT code, with the same PAW files. A threshold shift is the vacuum step of a blank, which is the same stack with a layer of HfO₂, less this stack's.", "check_against_measurements": "This method missed its check: for six elements, differences between mean shifts were 0.32 V off, where 0.25 was allowed and predicting no change gives 0.44. That supports a large change's direction, and not its size. The other quantities are unchecked. No measured shift was compared for Ca. No measured shift was compared for Po.", "limits": "There is no silicon channel, gate metal or fixed charge, and the layer was put at the interface by hand. The potentials have no explicit long-range electrostatics. PET-MAD's energies favour large dipoles more than r²SCAN's do, so it probably exaggerates differences between layers. The slab's free faces can set its gap. The melt's height is fixed by an assumed volume for each oxide, which the added thickness mostly repeats.", "note": "This is one small glass. Its step scatters from glass to glass by 0.6 to 1.2 V, depending on the layer, so only the mean of many is a prediction. A state's shares are as the DFT code divides it among the atoms, and another division would give other shares.", "zero_of_the_shifts": "The blank only adds HfO₂ to HfO₂, which should shift nothing, yet its vacuum step lies 0.26 ± 0.05 V from that of the stack with no layer, for an unknown cause. So the zero of these shifts is unsure by about that much, and those from the blank were mostly more negative than the measured ones.", "threshold_shift_of_all_cells_V": {"mean": -0.968, "standard_error": 0.074, "cells": 127, "mean_from_the_stack_with_no_layer": -0.707}, "r2SCAN": {"vacuum_step_hafnia_less_silica_eV": 0.45, "slab_gap_eV": 2.789, "highest_filled_state_shares": {"Si": 0.0, "O": 0.96, "Hf": 0.04, "Ca": 0.0, "Po": 0.0}, "lowest_empty_state_shares": {"Si": 0.04, "O": 0.52, "Hf": 0.0, "Ca": 0.0, "Po": 0.44}, "threshold_shift_V": -2.471, "largest_force_left_eV_per_angstrom": 0.38, "dopants": {"Ca": {"effective_coordination_number": 5.31, "oxygen_bond_angstrom": 2.379, "share_of_its_oxygens_on_Si": 0.33, "share_of_its_oxygens_on_Hf": 0.86}, "Po": {"effective_coordination_number": 3.81, "oxygen_bond_angstrom": 2.097, "share_of_its_oxygens_on_Si": 0.5, "share_of_its_oxygens_on_Hf": 0.56}}, "Si_O_Si_bridges": 41, "oxygens_on_one_Si": 15, "O_O_bonds": 0}, "structure_from_the_learned_potentials": {"cell_angstrom": [10.5, 10.5, 29.0], "elements": "Si O O Si O O Si O O O O O O O O O O O Si Si O Si O O O O Si Si O O Si O O Si Si O Si O Si Si O O O O Si Si O O O O O O O Si Si O O O Si Si Si O O Si O O O Si O O O Si O Hf Hf O Hf O O O Hf O O Hf O O O O O O Hf Hf Hf O O O O Hf O Hf Hf O O Hf Hf O O Hf O Hf Hf O Hf O Hf O Hf O O O O O Hf O O Hf O O O Hf O O O O O O O O O O O Hf O Hf Ca O Po Ca Po O O O Ca O Ca O O O O Po O Po O O", "tags": "11011001011100100110111101100100010001010000011110010010001101101000101011122212211221222112121122221112122112222112111122112212112121122122111211111111111111111111", "positions_angstrom": [[5.124, 9.368, 10.975], [3.526, 6.662, 9.75], [6.627, 9.704, 5.375], [7.9, 1.543, 13.668], [10.106, 6.203, 10.934], [6.718, 4.893, 7.568], [4.509, 2.993, 8.282], [5.888, 2.946, 9.185], [7.6, 8.615, 7.666], [0.71, 8.634, 10.471], [5.359, 10.318, 12.24], [8.243, 2.854, 14.812], [5.556, 5.339, 5.231], [1.045, 4.351, 5.892], [4.029, 9.89, 9.893], [8.348, 3.036, 8.232], [1.243, 9.675, 5.506], [7.81, 4.686, 10.052], [2.47, 2.375, 12.139], [0.204, 8.68, 6.282], [4.603, 7.994, 11.634], [4.848, 0.994, 13.254], [3.88, 0.55, 14.467], [8.976, 9.75, 9.612], [4.457, 6.346, 7.351], [10.028, 2.525, 10.547], [3.6, 6.744, 11.354], [7.862, 9.688, 6.451], [9.864, 2.401, 6.195], [6.612, 7.34, 16.525], [4.021, 10.445, 8.391], [7.293, 3.114, 5.783], [2.915, 6.08, 5.258], [0.812, 2.188, 9.609], [3.371, 5.82, 8.414], [4.822, 3.277, 6.702], [7.117, 3.914, 8.812], [4.259, 5.505, 12.177], [1.555, 5.878, 6.148], [8.448, 6.015, 10.854], [3.652, 4.265, 8.831], [3.831, 10.454, 5.271], [1.917, 5.953, 7.729], [3.85, 1.557, 8.481], [6.113, 4.17, 6.23], [0.534, 7.418, 11.574], [8.017, 7.213, 9.821], [3.873, 7.22, 16.735], [8.231, 0.38, 12.368], [1.891, 1.73, 6.124], [5.171, 9.845, 7.41], [2.074, 2.47, 10.576], [8.015, 0.734, 6.94], [0.844, 2.901, 6.628], [5.278, 6.412, 16.599], [9.223, 9.119, 5.773], [2.683, 10.059, 7.556], [0.941, 3.118, 8.242], [0.106, 9.59, 9.336], [7.745, 8.68, 9.288], [2.395, 0.167, 6.069], [2.114, 3.774, 12.967], [9.306, 8.66, 17.792], [8.362, 2.306, 6.761], [0.699, 0.596, 9.28], [4.749, 7.971, 5.352], [0.517, 7.113, 5.89], [4.431, 6.442, 5.737], [6.492, 9.304, 10.102], [0.293, 8.938, 7.889], [8.626, 0.476, 14.728], [5.069, 9.499, 5.81], [8.047, 2.78, 12.439], [8.876, 2.12, 19.508], [3.462, 3.903, 18.479], [3.667, 9.152, 21.949], [4.785, 7.404, 22.238], [6.15, 0.401, 23.71], [0.04, 0.157, 16.585], [3.666, 5.657, 21.95], [4.782, 0.403, 22.235], [5.379, 5.597, 15.142], [7.618, 0.302, 19.603], [7.448, 9.146, 23.339], [3.667, 2.155, 21.948], [8.536, 5.406, 15.541], [8.918, 5.65, 21.95], [6.194, 2.147, 21.752], [8.592, 0.397, 23.761], [2.879, 4.622, 16.636], [1.841, 6.341, 16.742], [2.2, 9.151, 23.343], [8.572, 6.98, 17.082], [3.343, 3.904, 23.762], [1.685, 1.342, 13.115], [9.908, 3.84, 20.14], [8.592, 3.895, 23.76], [4.782, 3.905, 22.236], [8.597, 7.398, 23.767], [7.445, 2.146, 23.336], [5.735, 9.08, 19.608], [4.593, 7.561, 20.091], [5.515, 5.352, 17.834], [2.197, 2.153, 23.338], [9.288, 1.67, 16.262], [0.901, 3.903, 23.712], [8.919, 9.146, 21.949], [10.45, 5.616, 19.383], [10.168, 2.267, 18.036], [10.036, 7.398, 22.241], [10.032, 3.898, 22.237], [0.948, 9.142, 21.759], [7.448, 5.647, 23.339], [1.025, 5.571, 14.974], [8.965, 9.178, 19.584], [3.349, 7.405, 23.769], [5.953, 1.38, 18.642], [1.972, 5.791, 18.857], [2.442, 1.134, 16.601], [2.254, 9.674, 18.564], [6.196, 9.144, 21.755], [6.155, 7.398, 23.712], [2.366, 2.043, 14.915], [10.452, 6.15, 17.419], [6.151, 3.901, 23.71], [2.197, 5.653, 23.342], [7.64, 1.829, 17.447], [0.944, 2.147, 21.754], [4.726, 4.182, 20.067], [1.306, 0.869, 18.262], [6.195, 5.648, 21.754], [5.497, 10.075, 17.827], [0.945, 5.647, 21.756], [4.945, 0.409, 20.162], [2.291, 2.468, 18.97], [3.343, 0.404, 23.76], [8.917, 2.146, 21.946], [4.02, 3.254, 14.652], [0.906, 7.398, 23.717], [0.902, 0.403, 23.711], [10.152, 0.417, 19.982], [6.53, 5.125, 19.611], [10.226, 7.483, 20.134], [10.033, 0.397, 22.237], [6.118, 3.332, 15.802], [7.363, 7.985, 19.534], [3.379, 5.106, 14.07], [7.263, 6.925, 14.154], [8.198, 1.628, 10.802], [6.235, 1.567, 13.918], [10.404, 7.93, 12.945], [9.028, 7.98, 15.266], [2.284, 8.082, 20.022], [7.851, 6.084, 12.306], [3.556, 9.608, 16.578], [4.838, 2.65, 17.62], [0.352, 2.84, 15.311], [4.071, 2.019, 12.215], [7.166, 3.268, 19.534], [9.893, 4.468, 14.318], [8.345, 5.686, 18.734], [0.044, 9.168, 14.766], [2.075, 6.919, 11.884], [1.57, 8.206, 15.796]]}, "structure_after_r2SCAN": {"cell_angstrom": [10.5, 10.5, 29.0], "elements": "Si O O Si O O Si O O O O O O O O O O O Si Si O Si O O O O Si Si O O Si O O Si Si O Si O Si Si O O O O Si Si O O O O O O O Si Si O O O Si Si Si O O Si O O O Si O O O Si O Hf Hf O Hf O O O Hf O O Hf O O O O O O Hf Hf Hf O O O O Hf O Hf Hf O O Hf Hf O O Hf O Hf Hf O Hf O Hf O Hf O O O O O Hf O O Hf O O O Hf O O O O O O O O O O O Hf O Hf Ca O Po Ca Po O O O Ca O Ca O O O O Po O Po O O", "tags": "11011001011100100110111101100100010001010000011110010010001101101000101011122212211221222112121122221112122112222112111122112212112121122122111211111111111111111111", "positions_angstrom": [[5.094, 9.371, 10.965], [3.518, 6.662, 9.748], [6.627, 9.704, 5.375], [7.698, 1.61, 13.535], [10.112, 6.269, 10.861], [6.718, 4.893, 7.568], [4.509, 2.993, 8.282], [5.894, 2.936, 9.17], [7.6, 8.615, 7.666], [0.779, 8.674, 10.435], [5.264, 10.367, 12.195], [8.144, 2.968, 14.488], [5.556, 5.339, 5.231], [1.045, 4.351, 5.892], [4.002, 9.851, 9.868], [8.348, 3.036, 8.232], [1.243, 9.675, 5.506], [7.824, 4.711, 10.019], [2.311, 2.438, 12.114], [0.204, 8.68, 6.282], [4.633, 7.975, 11.61], [4.664, 1.023, 13.207], [3.671, 0.572, 14.384], [8.981, 9.688, 9.619], [4.457, 6.346, 7.351], [9.894, 2.491, 10.504], [3.592, 6.733, 11.359], [7.862, 9.688, 6.451], [9.864, 2.401, 6.195], [6.431, 7.501, 16.33], [4.021, 10.445, 8.391], [7.293, 3.114, 5.783], [2.915, 6.08, 5.258], [0.714, 2.202, 9.6], [3.371, 5.82, 8.414], [4.822, 3.277, 6.702], [7.117, 3.914, 8.812], [4.207, 5.509, 12.196], [1.555, 5.878, 6.148], [8.465, 6.012, 10.854], [3.652, 4.265, 8.831], [3.831, 10.454, 5.271], [1.917, 5.953, 7.729], [3.85, 1.557, 8.481], [6.113, 4.17, 6.23], [0.532, 7.479, 11.55], [7.907, 7.224, 9.897], [3.692, 7.399, 16.515], [8.354, 0.449, 12.33], [1.891, 1.73, 6.124], [5.171, 9.845, 7.41], [1.964, 2.52, 10.543], [8.015, 0.734, 6.94], [0.844, 2.901, 6.628], [5.097, 6.586, 16.457], [9.223, 9.119, 5.773], [2.683, 10.059, 7.556], [0.941, 3.118, 8.242], [0.107, 9.598, 9.329], [7.719, 8.674, 9.3], [2.395, 0.167, 6.069], [1.954, 3.846, 12.902], [9.288, 8.962, 17.636], [8.362, 2.306, 6.761], [0.639, 0.618, 9.23], [4.749, 7.971, 5.352], [0.517, 7.113, 5.89], [4.431, 6.442, 5.737], [6.486, 9.377, 10.098], [0.293, 8.938, 7.889], [8.334, 0.546, 14.677], [5.069, 9.499, 5.81], [7.554, 2.731, 12.145], [8.722, 2.335, 19.542], [3.273, 4.144, 18.343], [3.587, 9.362, 21.813], [4.705, 7.614, 22.102], [6.07, 0.611, 23.574], [-0.037, 0.431, 16.292], [3.586, 5.867, 21.814], [4.702, 0.612, 22.099], [5.198, 5.691, 15.049], [7.523, 0.557, 19.362], [7.368, 9.356, 23.203], [3.587, 2.364, 21.812], [8.36, 5.495, 15.477], [8.838, 5.86, 21.814], [6.114, 2.356, 21.616], [8.512, 0.606, 23.625], [2.7, 4.85, 16.457], [1.623, 6.575, 16.606], [2.12, 9.361, 23.207], [8.362, 7.3, 17.086], [3.263, 4.114, 23.626], [1.479, 1.405, 13.051], [9.784, 4.051, 20.005], [8.512, 4.105, 23.624], [4.702, 4.115, 22.1], [8.517, 7.608, 23.631], [7.365, 2.356, 23.2], [5.616, 9.318, 19.45], [4.505, 7.779, 19.935], [5.308, 5.605, 17.746], [2.117, 2.363, 23.202], [9.038, 1.853, 16.079], [0.821, 4.113, 23.576], [8.839, 9.356, 21.813], [10.286, 5.835, 19.255], [9.811, 2.342, 17.915], [9.956, 7.608, 22.105], [9.952, 4.108, 22.1], [0.868, 9.351, 21.622], [7.367, 5.857, 23.203], [0.885, 5.794, 14.823], [8.877, 9.428, 19.437], [3.269, 7.615, 23.633], [5.8, 1.596, 18.4], [1.808, 6.004, 18.688], [2.349, 1.323, 16.554], [2.008, 9.89, 18.458], [6.116, 9.354, 21.618], [6.075, 7.608, 23.576], [2.112, 2.156, 14.865], [10.236, 6.391, 17.297], [6.071, 4.111, 23.574], [2.117, 5.863, 23.206], [7.225, 1.99, 16.962], [0.864, 2.356, 21.618], [4.576, 4.361, 19.929], [1.099, 1.092, 18.132], [6.115, 5.858, 21.618], [5.294, 10.249, 17.672], [0.865, 5.857, 21.62], [4.867, 0.638, 20.01], [2.019, 2.763, 18.783], [3.263, 0.614, 23.624], [8.836, 2.355, 21.81], [3.795, 3.307, 14.611], [0.826, 7.607, 23.581], [0.821, 0.613, 23.575], [10.049, 0.63, 19.89], [6.356, 5.28, 19.461], [10.079, 7.705, 19.984], [9.953, 0.607, 22.1], [5.945, 3.406, 15.606], [7.272, 8.256, 19.134], [3.194, 5.166, 14.074], [7.107, 6.949, 14.09], [8.111, 1.514, 10.689], [6.047, 1.603, 13.857], [10.352, 8.04, 12.86], [8.841, 8.085, 15.172], [2.175, 8.295, 19.911], [7.963, 5.984, 12.35], [3.365, 9.775, 16.467], [4.624, 2.898, 17.494], [0.172, 3.07, 15.24], [3.899, 2.038, 12.165], [7.025, 3.417, 19.265], [9.733, 4.692, 14.219], [8.18, 5.89, 18.656], [-0.195, 9.343, 14.69], [2.064, 6.961, 11.875], [1.344, 8.435, 15.702]]}, "run_times": ["melt and quench of 2 cells with the learned potential PET-MAD, 64 runs (164 atoms): 1,978 to 8,835 s each on 4 vCPUs (AMD EPYC, Intel Xeon).", "r²SCAN relaxation, 127 runs (164 atoms): 495 to 2,556 s each on 16 vCPUs (AMD EPYC, Intel Xeon).", "HSE06 single point, 4 runs (164 atoms): 1,406 to 2,789 s each on 16 vCPUs (Intel Xeon)."]}